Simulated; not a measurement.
{"material": "amorphous SiO₂/largely crystalline HfO₂ with an oxide layer of 75% Pa and 25% Nb", "family": "dipole layers between amorphous silica and largely crystalline hafnia", "design": {"dopant": "Nb", "codopant": "Pa", "share": 75}, "added_cations_1e14_per_cm2": {"Nb": 1.81, "Pa": 5.44}, "method": "Learned potentials made this structure. NEP89 quenched the two films, and PET-MAD relaxed them, and then, with every mass set to 25 u, melted the middle of the stack at 5000 K, held it at 3200 K for 4.5 ps, cooled it to 1400 K in 9 ps and then to 100 K, and relaxed it. r²SCAN at 500 eV (PAW, Γ point, dipole correction) then relaxed it for up to 12 steps, towards 0.12 eV/Å. Atoms tagged 0 stayed where the potentials put them, and those tagged 2 moved as one body. The undoped stacks' and crystalline oxides' values were calculated beforehand in the DFT code, with the same PAW files. A threshold shift is the vacuum step of a blank, which is the same stack with a layer of HfO₂, less this stack's.", "check_against_measurements": "This method missed its check: for six elements, differences between mean shifts were 0.32 V off, where 0.25 was allowed and predicting no change gives 0.44. That supports a large change's direction, and not its size. The other quantities are unchecked. No measured shift was compared for Nb. No measured shift was compared for Pa.", "limits": "There is no silicon channel, gate metal or fixed charge, and the layer was put at the interface by hand. The potentials have no explicit long-range electrostatics. PET-MAD's energies favour large dipoles more than r²SCAN's do, so it probably exaggerates differences between layers. The slab's free faces can set its gap. The melt's height is fixed by an assumed volume for each oxide, which the added thickness mostly repeats.", "note": "This is one small glass. Its step scatters from glass to glass by 0.6 to 1.2 V, depending on the layer, so only the mean of many is a prediction. A state's shares are as the DFT code divides it among the atoms, and another division would give other shares.", "zero_of_the_shifts": "The blank only adds HfO₂ to HfO₂, which should shift nothing, yet its vacuum step lies 0.26 ± 0.05 V from that of the stack with no layer, for an unknown cause. So the zero of these shifts is unsure by about that much, and those from the blank were mostly more negative than the measured ones. This layer's mean shift is negative from the blank and positive from the stack with no layer, so the calculation doesn't show which way it moves a threshold.", "threshold_shift_of_all_cells_V": {"mean": -0.155, "standard_error": 0.06, "cells": 128, "mean_from_the_stack_with_no_layer": 0.11}, "r2SCAN": {"vacuum_step_hafnia_less_silica_eV": -2.07, "slab_gap_eV": 2.751, "highest_filled_state_shares": {"O": 0.85, "Si": 0.01, "Hf": 0.01, "Pa": 0.13, "Nb": 0.0}, "lowest_empty_state_shares": {"O": 0.1, "Si": 0.0, "Hf": 0.01, "Pa": 0.88, "Nb": 0.01}, "threshold_shift_V": 0.395, "largest_force_left_eV_per_angstrom": 0.438, "dopants": {"Nb": {"effective_coordination_number": 4.06, "oxygen_bond_angstrom": 1.871, "share_of_its_oxygens_on_Si": 0.5, "share_of_its_oxygens_on_Hf": 0.12}, "Pa": {"effective_coordination_number": 5.11, "oxygen_bond_angstrom": 2.17, "share_of_its_oxygens_on_Si": 0.21, "share_of_its_oxygens_on_Hf": 0.64}}, "Si_O_Si_bridges": 41, "oxygens_on_one_Si": 14, "O_O_bonds": 0}, "structure_from_the_learned_potentials": {"cell_angstrom": [10.5, 10.5, 30.0], "elements": "O O O Si O O O Si Si Si O O O O Si O O O O O O O O O O Si Si O O O Si Si O Si O O Si O O O Si Si Si O Si O O Si O O O O O O O O Si O Si O O Si Si O Si O Si Si O Si O O O Hf O O Hf O O Hf O O O Hf O O Hf Hf Hf O O Hf Hf O O O Hf Hf O O O O O O O Hf O Hf Hf Hf O O O O O O O Hf O O Hf O O Hf O Hf O O O Hf Hf O Hf O O O O O O O O Hf Hf O O Pa Pa Pa O O O O O O O O Pa O O Pa O O Nb O O Pa O O O O Nb O", "tags": "1001110110101101100000101001101011100010000010100111001000101100001101112212211111121222211122112122221221111212122211112211211111112121122221211111111111111111111111111111", "positions_angstrom": [[6.901, 9.702, 12.235], [8.244, 7.063, 5.172], [1.873, 1.411, 6.991], [2.158, 4.56, 10.63], [9.46, 6.164, 15.083], [2.21, 6.108, 10.157], [1.326, 9.439, 7.26], [7.016, 6.383, 10.745], [10.268, 2.91, 9.542], [7.905, 9.722, 8.467], [7.314, 2.651, 12.342], [9.821, 8.393, 6.45], [7.509, 4.428, 14.432], [9.538, 4.511, 13.055], [4.308, 3.884, 6.38], [3.558, 9.987, 17.096], [3.631, 4.011, 10.482], [9.495, 9.501, 8.797], [7.973, 9.884, 5.257], [5.726, 4.216, 5.657], [7.394, 2.097, 5.524], [3.8, 10.243, 7.485], [1.773, 0.532, 11.661], [7.485, 3.846, 7.574], [7.412, 6.006, 9.224], [7.238, 3.66, 5.961], [0.405, 1.994, 6.74], [10.095, 1.801, 10.665], [6.369, 5.113, 11.465], [1.698, 5.361, 7.727], [2.524, 0.731, 17.231], [2.68, 9.256, 8.108], [8.369, 0.39, 14.104], [1.74, 8.304, 13.546], [9.601, 10.14, 11.916], [7.784, 0.582, 7.587], [1.443, 4.853, 6.197], [3.001, 4.612, 5.686], [5.776, 2.946, 10.253], [8.394, 4.509, 5.182], [8.338, 4.94, 8.432], [3.43, 1.327, 7.381], [1.965, 6.646, 8.666], [0.536, 7.417, 8.723], [6.01, 9.293, 10.953], [4.382, 4.26, 7.984], [9.19, 4.122, 9.535], [0.031, 8.687, 7.853], [7.431, 8.528, 7.429], [2.369, 9.607, 9.646], [0.697, 9.445, 14.0], [3.365, 2.114, 17.432], [0.649, 3.451, 6.104], [0.347, 5.81, 5.393], [6.854, 9.846, 9.672], [4.195, 2.248, 6.293], [9.213, 5.822, 5.708], [9.158, 5.789, 7.335], [6.08, 3.538, 11.79], [9.852, 1.128, 5.86], [4.491, 9.927, 11.109], [0.168, 0.901, 11.894], [8.248, 0.815, 6.033], [3.086, 7.684, 8.048], [8.273, 8.459, 6.014], [10.147, 2.132, 8.136], [2.828, 9.85, 11.172], [4.477, 3.284, 9.335], [3.798, 1.894, 8.853], [8.368, 9.747, 12.925], [2.495, 8.617, 12.153], [6.004, 7.663, 10.778], [9.232, 1.054, 22.552], [5.308, 9.89, 23.253], [5.33, 8.244, 16.107], [4.035, 2.748, 24.45], [5.508, 6.211, 22.94], [3.652, 9.674, 20.591], [9.537, 7.985, 22.026], [0.605, 6.209, 19.387], [9.978, 5.572, 20.92], [8.4, 8.522, 16.483], [1.5, 0.898, 15.998], [2.928, 7.773, 24.197], [3.951, 7.377, 18.483], [1.14, 4.424, 22.757], [5.402, 2.677, 22.91], [7.862, 1.011, 24.088], [0.47, 6.42, 22.74], [1.507, 8.022, 19.415], [0.825, 3.101, 17.516], [7.505, 0.846, 20.565], [2.688, 4.426, 24.06], [3.489, 9.728, 24.645], [8.961, 3.724, 22.268], [7.317, 6.808, 21.985], [0.07, 2.622, 23.017], [2.534, 0.787, 20.594], [6.107, 8.159, 23.742], [6.956, 5.998, 24.438], [3.894, 4.331, 22.415], [6.422, 4.396, 22.533], [2.786, 8.045, 14.712], [8.822, 9.532, 24.051], [1.234, 8.368, 23.287], [0.124, 9.533, 18.915], [6.185, 0.89, 16.399], [7.871, 7.974, 20.427], [8.658, 2.631, 13.819], [8.083, 7.632, 23.612], [9.503, 7.59, 18.933], [9.231, 2.68, 24.57], [6.667, 2.752, 20.618], [1.557, 2.756, 24.622], [1.658, 6.182, 24.501], [1.212, 0.765, 23.082], [0.807, 10.148, 20.798], [8.336, 4.129, 20.33], [9.413, 4.679, 18.496], [4.928, 6.396, 20.698], [10.319, 9.861, 22.489], [3.962, 7.801, 22.539], [0.652, 9.018, 16.961], [2.534, 3.962, 20.899], [6.246, 0.068, 24.828], [3.457, 8.032, 16.548], [6.374, 0.524, 18.969], [1.267, 2.462, 21.206], [1.753, 0.504, 18.683], [3.342, 7.731, 20.442], [5.604, 6.151, 18.764], [8.628, 8.309, 13.666], [7.994, 4.324, 23.936], [9.524, 0.464, 17.662], [6.525, 0.949, 22.524], [1.994, 6.302, 21.236], [3.66, 2.451, 20.243], [6.756, 2.763, 24.418], [9.386, 6.057, 23.948], [3.912, 0.951, 22.574], [4.113, 6.039, 24.459], [9.393, 2.588, 17.726], [2.787, 1.147, 24.221], [3.635, 5.835, 16.14], [10.434, 1.82, 13.21], [5.479, 4.963, 14.836], [8.755, 6.447, 17.124], [5.508, 2.478, 17.958], [6.454, 6.719, 13.908], [1.475, 4.219, 14.97], [4.727, 4.407, 18.46], [5.039, 3.744, 13.046], [8.883, 9.821, 20.065], [7.411, 5.845, 19.617], [6.73, 5.92, 16.879], [0.808, 6.028, 17.295], [10.163, 10.312, 15.635], [1.198, 3.622, 9.755], [9.164, 2.315, 15.741], [6.525, 9.604, 17.166], [2.105, 4.808, 19.182], [8.346, 6.651, 11.66], [0.718, 5.089, 13.575], [0.9, 6.917, 13.281], [8.999, 2.227, 19.758], [2.287, 4.377, 17.005], [6.681, 8.117, 18.728], [5.045, 3.391, 15.931], [7.388, 3.184, 17.821], [1.789, 4.474, 12.19], [8.227, 6.394, 13.565], [6.754, 9.397, 21.382]]}, "structure_after_r2SCAN": {"cell_angstrom": [10.5, 10.5, 30.0], "elements": "O O O Si O O O Si Si Si O O O O Si O O O O O O O O O O Si Si O O O Si Si O Si O O Si O O O Si Si Si O Si O O Si O O O O O O O O Si O Si O O Si Si O Si O Si Si O Si O O O Hf O O Hf O O Hf O O O Hf O O Hf Hf Hf O O Hf Hf O O O Hf Hf O O O O O O O Hf O Hf Hf Hf O O O O O O O Hf O O Hf O O Hf O Hf O O O Hf Hf O Hf O O O O O O O O Hf Hf O O Pa Pa Pa O O O O O O O O Pa O O Pa O O Nb O O Pa O O O O Nb O", "tags": "1001110110101101100000101001101011100010000010100111001000101100001101112212211111121222211122112122221221111212122211112211211111112121122221211111111111111111111111111111", "positions_angstrom": [[6.947, 9.696, 12.213], [8.244, 7.063, 5.172], [1.873, 1.411, 6.991], [2.19, 4.56, 10.61], [9.439, 6.273, 15.268], [2.231, 6.11, 10.154], [1.326, 9.439, 7.26], [7.094, 6.389, 10.758], [10.297, 2.93, 9.526], [7.905, 9.722, 8.467], [7.51, 2.636, 12.272], [9.821, 8.393, 6.45], [7.567, 3.954, 14.79], [9.531, 4.624, 13.227], [4.308, 3.884, 6.38], [3.584, 9.629, 17.162], [3.668, 4.013, 10.492], [9.495, 9.501, 8.797], [7.973, 9.884, 5.257], [5.726, 4.216, 5.657], [7.394, 2.097, 5.524], [3.8, 10.243, 7.485], [1.826, 0.53, 11.669], [7.485, 3.846, 7.574], [7.43, 6.02, 9.224], [7.238, 3.66, 5.961], [0.405, 1.994, 6.74], [10.164, 1.833, 10.661], [6.551, 5.079, 11.486], [1.698, 5.361, 7.727], [2.682, 0.483, 17.312], [2.68, 9.256, 8.108], [8.356, 0.449, 14.06], [1.648, 8.286, 13.599], [9.659, 10.204, 11.898], [7.784, 0.582, 7.587], [1.443, 4.853, 6.197], [3.001, 4.612, 5.686], [5.821, 2.951, 10.246], [8.394, 4.509, 5.182], [8.338, 4.94, 8.432], [3.43, 1.327, 7.381], [1.965, 6.646, 8.666], [0.536, 7.417, 8.723], [6.023, 9.258, 10.958], [4.382, 4.26, 7.984], [9.216, 4.138, 9.529], [0.031, 8.687, 7.853], [7.431, 8.528, 7.429], [2.397, 9.559, 9.674], [0.698, 9.498, 14.064], [3.606, 1.791, 17.56], [0.649, 3.451, 6.104], [0.347, 5.81, 5.393], [6.847, 9.815, 9.67], [4.195, 2.248, 6.293], [9.213, 5.822, 5.708], [9.158, 5.789, 7.335], [6.234, 3.506, 11.769], [9.852, 1.128, 5.86], [4.504, 9.864, 11.152], [0.244, 0.957, 11.892], [8.248, 0.815, 6.033], [3.086, 7.684, 8.048], [8.273, 8.459, 6.014], [10.147, 2.132, 8.136], [2.84, 9.808, 11.208], [4.504, 3.278, 9.338], [3.798, 1.894, 8.853], [8.411, 9.843, 12.874], [2.491, 8.616, 12.253], [6.03, 7.627, 10.835], [9.372, 0.882, 22.567], [5.448, 9.719, 23.268], [5.134, 7.978, 16.098], [4.174, 2.576, 24.466], [5.647, 6.039, 22.955], [3.887, 9.515, 20.612], [9.682, 7.798, 22.06], [0.823, 6.005, 19.308], [10.17, 5.409, 20.918], [8.18, 8.627, 16.494], [1.642, 0.635, 16.103], [3.067, 7.602, 24.212], [4.221, 7.286, 18.532], [1.28, 4.252, 22.772], [5.541, 2.506, 22.925], [8.001, 0.839, 24.103], [0.61, 6.248, 22.755], [1.752, 7.86, 19.295], [1.059, 2.945, 17.4], [7.661, 0.676, 20.593], [2.827, 4.255, 24.075], [3.628, 9.557, 24.66], [9.108, 3.567, 22.282], [7.465, 6.634, 21.994], [0.209, 2.45, 23.032], [2.713, 0.587, 20.674], [6.247, 7.988, 23.757], [7.096, 5.827, 24.453], [4.034, 4.159, 22.43], [6.562, 4.225, 22.548], [2.57, 7.813, 14.82], [8.961, 9.36, 24.066], [1.373, 8.197, 23.302], [0.28, 9.39, 18.971], [6.103, 0.737, 16.609], [8.035, 7.821, 20.467], [8.697, 2.522, 13.881], [8.222, 7.461, 23.627], [9.689, 7.474, 18.994], [9.37, 2.509, 24.585], [6.762, 2.544, 20.506], [1.696, 2.585, 24.637], [1.798, 6.011, 24.516], [1.351, 0.593, 23.097], [1.056, 9.858, 20.865], [8.659, 4.078, 20.311], [9.74, 4.633, 18.481], [5.074, 6.226, 20.744], [10.459, 9.689, 22.504], [4.101, 7.629, 22.554], [0.53, 8.778, 16.959], [2.678, 3.77, 20.906], [6.385, -0.104, 24.843], [3.098, 7.567, 16.685], [6.466, 0.294, 19.063], [1.438, 2.266, 21.247], [1.928, 0.288, 18.769], [3.501, 7.588, 20.457], [5.734, 5.958, 18.834], [8.74, 8.446, 13.674], [8.134, 4.153, 23.95], [9.827, 0.41, 17.826], [6.664, 0.778, 22.539], [2.128, 6.138, 21.177], [3.837, 2.254, 20.281], [6.895, 2.592, 24.433], [9.526, 5.885, 23.963], [4.051, 0.78, 22.589], [4.252, 5.867, 24.474], [9.604, 2.529, 17.76], [2.927, 0.976, 24.236], [3.869, 5.662, 16.119], [10.519, 1.894, 13.194], [5.701, 4.737, 14.943], [8.623, 6.686, 17.192], [5.716, 2.295, 18.242], [6.752, 6.528, 13.97], [1.555, 4.308, 15.025], [4.804, 4.231, 18.542], [5.236, 3.671, 13.064], [9.106, 9.688, 20.22], [7.586, 5.663, 19.619], [6.776, 5.785, 16.919], [1.6, 6.061, 17.295], [10.179, 10.311, 15.75], [1.238, 3.631, 9.722], [9.438, 1.965, 15.801], [6.06, 9.347, 17.178], [2.173, 4.478, 19.176], [8.44, 6.76, 11.617], [0.783, 5.095, 13.595], [0.715, 6.953, 13.243], [9.208, 2.164, 19.777], [2.649, 4.075, 16.969], [6.95, 7.847, 18.688], [4.938, 3.302, 16.089], [7.571, 3.041, 17.832], [1.786, 4.485, 12.171], [8.488, 6.585, 13.542], [6.91, 9.22, 21.398]]}, "run_times": ["melt and quench of 2 cells with the learned potential PET-MAD, 64 runs (172 atoms): 2,257 to 5,533 s each on 4 vCPUs (AMD EPYC, Intel Xeon).", "r²SCAN relaxation, 128 runs (172 atoms): 308 to 2,374 s each on 16 vCPUs (AMD EPYC, Intel Xeon).", "HSE06 single point, 4 runs (172 atoms): 555 to 691 s each on 16 vCPUs (AMD EPYC)."]}